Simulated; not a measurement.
{"material": "amorphous Al₀.₉Nb₀.₁O₁.₆ on 4H-SiC", "family": "amorphous insulators on GaN and silicon carbide", "design": {"channel": "4H-SiC", "host": "Al", "guest": "Nb", "share": 0.1, "nitrogen": 0}, "what": "one periodic stack of amorphous Al₀.₉Nb₀.₁O₁.₆ and 4H-SiC(0001), with two interfaces", "formula": "Al38Nb4C120H24O79Si120", "method": "Quenched from the melt with the learned potential PET-MAD, and partly relaxed in r²SCAN with the channel's inner planes held. The barriers use this stack's line-up, HSE06 edges for the channel, and dielectric-dependent PBE0 edges for the vibrating glass. The channel is two mirrored halves, whose backs are capped with hydrogen and face each other across a gap.", "check_against_measurements": {"summary": "Barriers for holes were compared with 18 photoemission values from three groups, mostly of simple oxides on GaN. A change of insulator within one group's values was 0.63 eV off, against 1.03 eV for predicting no change, but among the metal oxides alone it was hardly better than predicting no change. Barriers for electrons failed the same check (1.6 eV off, no better than no change), and oxynitrides, the interface's own dipole and the other properties are unchecked.", "properties": {"barrier for holes": {"bar": "missed, with an error in a change of 0.63 eV, where 0.5 was allowed and predicting no change gives 1.03", "least_change_taken_as_resolved": "0.65 eV"}}, "failed": {"barrier for electrons": "an error in a change of 1.63 eV, against a bar of 0.50 and 1.60 for predicting no change"}}, "known_limit": "Against 12 measured cases on GaN and SiC, ten of this method's conduction edges were within about 0.8 eV, as often high as low. MgO's was about 3 eV too low, and that of an oxide of Al and Ti 1.5 eV too high. So a change in the barrier for electrons between insulators was no better than predicting none.", "caveats": ["By our own rule, a cell is partly crystallised if its cations' strongest Bragg peak is over half a perfect crystal's. Glassy ones have 0.15 to 0.4 of it, and some lie between.", "The hybrid's gaps of these glasses can miss those of real films by about 2 eV either way. Silica's is 9.9 eV against a measured 8.9 (Afanas'ev and Stesmans, 2000), and MgO's barriers on GaN are 2.3 eV for holes and 0.1 for electrons, against a measured 1.2 and 2.8 (Supardan and colleagues, 2019)."], "against_photoemission": "This very pair wasn't compared. In the check's Al₂O₃ on 4H-SiC, the insulator's conduction edge over the channel's valence edge is 0.82 eV below one group's measured value, and the barrier for holes is 0.71 eV above one group's measured value. This design may miss by another amount.", "quench_ps": 13.8, "partly_crystallised": false, "strongest_bragg_peak_of_the_cations": 0.339, "barriers_ev": {"electrons": 0.905, "holes": 2.882}, "r2scan_gap_at_one_k_point_ev": 2.247, "largest_force_left_ev_angstrom": 0.118, "structure_from_learned_potential": {"lattice_angstrom": [[9.228, 5.328, 0.0], [-9.228, 5.328, 0.0], [0.0, 0.0, 44.273]], "sites_fractional": [["Si", 0.9988, 0.4998, 0.619], ["Si", 0.1648, 0.8375, 0.6199], ["Si", 0.9981, 0.0004, 0.6191], ["Si", 0.1676, 0.3396, 0.6198], ["Si", 0.3357, 0.6705, 0.6179], ["Si", 0.3376, 0.1685, 0.6209], ["Si", 0.495, 0.4991, 0.6212], ["Si", 0.6705, 0.8398, 0.6167], ["Si", 0.4967, 0.9977, 0.6184], ["Si", 0.6683, 0.3377, 0.6199], ["Si", 0.8395, 0.6683, 0.6195], ["Si", 0.8378, 0.1704, 0.6193], ["C", 0.1668, 0.6701, 0.6061], ["C", 0.3324, 0.0007, 0.6047], ["C", 0.1684, 0.17, 0.6071], ["C", 0.3331, 0.5027, 0.6045], ["C", 0.5008, 0.8349, 0.6035], ["C", 0.5001, 0.3357, 0.6058], ["C", 0.668, 0.6673, 0.6069], ["C", 0.8364, 0.0047, 0.6036], ["C", 0.6666, 0.1669, 0.6065], ["C", 0.8347, 0.502, 0.6042], ["C", 0.0009, 0.8361, 0.6045], ["C", 0.0011, 0.3357, 0.6044], ["Si", 0.1664, 0.6674, 0.5626], ["Si", 0.3329, 0.0001, 0.5622], ["Si", 0.1672, 0.1674, 0.5631], ["Si", 0.3332, 0.5001, 0.5622], ["Si", 0.4999, 0.8336, 0.5614], ["Si", 0.4998, 0.3338, 0.5629], ["Si", 0.6667, 0.6659, 0.5629], ["Si", 0.8342, 0.0012, 0.5616], ["Si", 0.6666, 0.1667, 0.5628], ["Si", 0.8334, 0.5004, 0.5621], ["Si", 0.0002, 0.8337, 0.5621], ["Si", 0.0002, 0.3336, 0.5621], ["C", 0.1667, 0.5, 0.548], ["C", 0.3333, 0.8333, 0.548], ["C", 0.1667, 1.0, 0.548], ["C", 0.3333, 0.3333, 0.548], ["C", 0.5, 0.6667, 0.548], ["C", 0.5, 0.1667, 0.548], ["C", 0.6667, 0.5, 0.548], ["C", 0.8333, 0.8333, 0.548], ["C", 0.6667, 1.0, 0.548], ["C", 0.8333, 0.3333, 0.548], ["C", 0.0, 0.6667, 0.548], ["C", 0.0, 0.1667, 0.548], ["Si", 0.1667, 0.5, 0.5052], ["Si", 0.3333, 0.8333, 0.5052], ["Si", 0.1667, 1.0, 0.5052], ["Si", 0.3333, 0.3333, 0.5052], ["Si", 0.5, 0.6667, 0.5052], ["Si", 0.5, 0.1667, 0.5052], ["Si", 0.6667, 0.5, 0.5052], ["Si", 0.8333, 0.8333, 0.5052], ["Si", 0.6667, 1.0, 0.5052], ["Si", 0.8333, 0.3333, 0.5052], ["Si", 0.0, 0.6667, 0.5052], ["Si", 0.0, 0.1667, 0.5052], ["C", 0.1667, 0.6667, 0.491], ["C", 0.3333, 0.0, 0.491], ["C", 0.1667, 0.1667, 0.491], ["C", 0.3333, 0.5, 0.491], ["C", 0.5, 0.8333, 0.491], ["C", 0.5, 0.3333, 0.491], ["C", 0.6667, 0.6667, 0.491], ["C", 0.8333, 0.0, 0.491], ["C", 0.6667, 0.1667, 0.491], ["C", 0.8333, 0.5, 0.491], ["C", 0.0, 0.8333, 0.491], ["C", 0.0, 0.3333, 0.491], ["Si", 0.1667, 0.6667, 0.4484], ["Si", 0.3333, 0.0, 0.4484], ["Si", 0.1667, 0.1667, 0.4484], ["Si", 0.3333, 0.5, 0.4484], ["Si", 0.5, 0.8333, 0.4484], ["Si", 0.5, 0.3333, 0.4484], ["Si", 0.6667, 0.6667, 0.4484], ["Si", 0.8333, 0.0, 0.4484], ["Si", 0.6667, 0.1667, 0.4484], ["Si", 0.8333, 0.5, 0.4484], ["Si", 0.0, 0.8333, 0.4484], ["Si", 0.0, 0.3333, 0.4484], ["C", 1.0, 0.5, 0.4343], ["C", 0.1667, 0.8333, 0.4343], ["C", 0.0, 0.0, 0.4343], ["C", 0.1667, 0.3333, 0.4343], ["C", 0.3333, 0.6667, 0.4343], ["C", 0.3333, 0.1667, 0.4343], ["C", 0.5, 0.5, 0.4343], ["C", 0.6667, 0.8333, 0.4343], ["C", 0.5, 1.0, 0.4343], ["C", 0.6667, 0.3333, 0.4343], ["C", 0.8333, 0.6667, 0.4343], ["C", 0.8333, 0.1667, 0.4343], ["Si", 1.0, 0.5, 0.3915], ["Si", 0.1667, 0.8333, 0.3915], ["Si", 0.0, 0.0, 0.3915], ["Si", 0.1667, 0.3333, 0.3915], ["Si", 0.3333, 0.6667, 0.3915], ["Si", 0.3333, 0.1667, 0.3915], ["Si", 0.5, 0.5, 0.3915], ["Si", 0.6667, 0.8333, 0.3915], ["Si", 0.5, 1.0, 0.3915], ["Si", 0.6667, 0.3333, 0.3915], ["Si", 0.8333, 0.6667, 0.3915], ["Si", 0.8333, 0.1667, 0.3915], ["C", 0.1667, 0.6667, 0.3773], ["C", 0.3333, 0.0, 0.3773], ["C", 0.1667, 0.1667, 0.3773], ["C", 0.3333, 0.5, 0.3773], ["C", 0.5, 0.8333, 0.3773], ["C", 0.5, 0.3333, 0.3773], ["C", 0.6667, 0.6667, 0.3773], ["C", 0.8333, 0.0, 0.3773], ["C", 0.6667, 0.1667, 0.3773], ["C", 0.8333, 0.5, 0.3773], ["C", 0.0, 0.8333, 0.3773], ["C", 0.0, 0.3333, 0.3773], ["H", 0.1667, 0.6667, 0.3531], ["H", 0.3333, 0.0, 0.3531], ["H", 0.1667, 0.1667, 0.3531], ["H", 0.3333, 0.5, 0.3531], ["H", 0.5, 0.8333, 0.3531], ["H", 0.5, 0.3333, 0.3531], ["H", 0.6667, 0.6667, 0.3531], ["H", 0.8333, 0.0, 0.3531], ["H", 0.6667, 0.1667, 0.3531], ["H", 0.8333, 0.5, 0.3531], ["H", 0.0, 0.8333, 0.3531], ["H", 0.0, 0.3333, 0.3531], ["Si", 0.9989, 0.507, 0.9995], ["Si", 0.17, 0.8355, 0.0006], ["Si", 0.0035, 0.0065, 0.0015], ["Si", 0.1696, 0.3405, 0.0004], ["Si", 0.3317, 0.6688, 0.9999], ["Si", 0.3299, 0.1651, 0.0001], ["Si", 0.5032, 0.5045, 0.0008], ["Si", 0.6714, 0.8389, 0.0022], ["Si", 0.5019, 0.0064, 0.9993], ["Si", 0.6694, 0.3413, 0.9976], ["Si", 0.832, 0.6731, 0.0006], ["Si", 0.8346, 0.1653, 0.9973], ["C", 0.1665, 0.6682, 0.0149], ["C", 0.3342, 0.0034, 0.0147], ["C", 0.1696, 0.1729, 0.0147], ["C", 0.3365, 0.5047, 0.0143], ["C", 0.5004, 0.8372, 0.0133], ["C", 0.4994, 0.3337, 0.0127], ["C", 0.6666, 0.6692, 0.0156], ["C", 0.8366, 0.005, 0.0155], ["C", 0.671, 0.1736, 0.0122], ["C", 0.8324, 0.5049, 0.0139], ["C", 0.0016, 0.8369, 0.0138], ["C", 0.9995, 0.3372, 0.0123], ["Si", 0.1665, 0.6666, 0.0571], ["Si", 0.3336, 0.0007, 0.057], ["Si", 0.1674, 0.1678, 0.0572], ["Si", 0.3339, 0.5009, 0.057], ["Si", 0.4997, 0.8341, 0.0565], ["Si", 0.5, 0.3329, 0.0564], ["Si", 0.6667, 0.6669, 0.0576], ["Si", 0.8339, 0.0013, 0.0573], ["Si", 0.668, 0.1684, 0.0558], ["Si", 0.833, 0.5004, 0.0567], ["Si", 0.0001, 0.8336, 0.0568], ["Si", 0.9993, 0.3337, 0.056], ["C", 0.1667, 0.5, 0.071], ["C", 0.3333, 0.8333, 0.071], ["C", 0.1667, 1.0, 0.071], ["C", 0.3333, 0.3333, 0.071], ["C", 0.5, 0.6667, 0.071], ["C", 0.5, 0.1667, 0.071], ["C", 0.6667, 0.5, 0.071], ["C", 0.8333, 0.8333, 0.071], ["C", 0.6667, 1.0, 0.071], ["C", 0.8333, 0.3333, 0.071], ["C", 0.0, 0.6667, 0.071], ["C", 0.0, 0.1667, 0.071], ["Si", 0.1667, 0.5, 0.1137], ["Si", 0.3333, 0.8333, 0.1137], ["Si", 0.1667, 1.0, 0.1137], ["Si", 0.3333, 0.3333, 0.1137], ["Si", 0.5, 0.6667, 0.1137], ["Si", 0.5, 0.1667, 0.1137], ["Si", 0.6667, 0.5, 0.1137], ["Si", 0.8333, 0.8333, 0.1137], ["Si", 0.6667, 1.0, 0.1137], ["Si", 0.8333, 0.3333, 0.1137], ["Si", 0.0, 0.6667, 0.1137], ["Si", 0.0, 0.1667, 0.1137], ["C", 0.1667, 0.6667, 0.128], ["C", 0.3333, 0.0, 0.128], ["C", 0.1667, 0.1667, 0.128], ["C", 0.3333, 0.5, 0.128], ["C", 0.5, 0.8333, 0.128], ["C", 0.5, 0.3333, 0.128], ["C", 0.6667, 0.6667, 0.128], ["C", 0.8333, 0.0, 0.128], ["C", 0.6667, 0.1667, 0.128], ["C", 0.8333, 0.5, 0.128], ["C", 0.0, 0.8333, 0.128], ["C", 0.0, 0.3333, 0.128], ["Si", 0.1667, 0.6667, 0.1706], ["Si", 0.3333, 0.0, 0.1706], ["Si", 0.1667, 0.1667, 0.1706], ["Si", 0.3333, 0.5, 0.1706], ["Si", 0.5, 0.8333, 0.1706], ["Si", 0.5, 0.3333, 0.1706], ["Si", 0.6667, 0.6667, 0.1706], ["Si", 0.8333, 0.0, 0.1706], ["Si", 0.6667, 0.1667, 0.1706], ["Si", 0.8333, 0.5, 0.1706], ["Si", 0.0, 0.8333, 0.1706], ["Si", 0.0, 0.3333, 0.1706], ["C", 1.0, 0.5, 0.1847], ["C", 0.1667, 0.8333, 0.1847], ["C", 0.0, 0.0, 0.1847], ["C", 0.1667, 0.3333, 0.1847], ["C", 0.3333, 0.6667, 0.1847], ["C", 0.3333, 0.1667, 0.1847], ["C", 0.5, 0.5, 0.1847], ["C", 0.6667, 0.8333, 0.1847], ["C", 0.5, 1.0, 0.1847], ["C", 0.6667, 0.3333, 0.1847], ["C", 0.8333, 0.6667, 0.1847], ["C", 0.8333, 0.1667, 0.1847], ["Si", 1.0, 0.5, 0.2275], ["Si", 0.1667, 0.8333, 0.2275], ["Si", 0.0, 0.0, 0.2275], ["Si", 0.1667, 0.3333, 0.2275], ["Si", 0.3333, 0.6667, 0.2275], ["Si", 0.3333, 0.1667, 0.2275], ["Si", 0.5, 0.5, 0.2275], ["Si", 0.6667, 0.8333, 0.2275], ["Si", 0.5, 1.0, 0.2275], ["Si", 0.6667, 0.3333, 0.2275], ["Si", 0.8333, 0.6667, 0.2275], ["Si", 0.8333, 0.1667, 0.2275], ["C", 0.1667, 0.6667, 0.2417], ["C", 0.3333, 0.0, 0.2417], ["C", 0.1667, 0.1667, 0.2417], ["C", 0.3333, 0.5, 0.2417], ["C", 0.5, 0.8333, 0.2417], ["C", 0.5, 0.3333, 0.2417], ["C", 0.6667, 0.6667, 0.2417], ["C", 0.8333, 0.0, 0.2417], ["C", 0.6667, 0.1667, 0.2417], ["C", 0.8333, 0.5, 0.2417], ["C", 0.0, 0.8333, 0.2417], ["C", 0.0, 0.3333, 0.2417], ["H", 0.1667, 0.6667, 0.2659], ["H", 0.3333, 0.0, 0.2659], ["H", 0.1667, 0.1667, 0.2659], ["H", 0.3333, 0.5, 0.2659], ["H", 0.5, 0.8333, 0.2659], ["H", 0.5, 0.3333, 0.2659], ["H", 0.6667, 0.6667, 0.2659], ["H", 0.8333, 0.0, 0.2659], ["H", 0.6667, 0.1667, 0.2659], ["H", 0.8333, 0.5, 0.2659], ["H", 0.0, 0.8333, 0.2659], ["H", 0.0, 0.3333, 0.2659], ["Al", 0.8501, 0.3383, 0.7398], ["Al", 0.169, 0.8583, 0.7279], ["O", 0.8753, 0.6271, 0.8643], ["O", 0.8081, 0.8549, 0.8041], ["O", 0.4664, 0.494, 0.6573], ["O", 0.0171, 0.0268, 0.9647], ["O", 0.3142, 0.1512, 0.9611], ["O", 0.4688, 0.9661, 0.6558], ["O", 0.1855, 0.3474, 0.9633], ["O", 0.7476, 0.0945, 0.8149], ["O", 0.6759, 0.375, 0.9602], ["Al", 0.6656, 0.6904, 0.9415], ["O", 0.9295, 0.9468, 0.7565], ["Al", 0.1793, 0.5507, 0.741], ["O", 0.1927, 0.4908, 0.7048], ["O", 0.6974, 0.8413, 0.9661], ["Al", 0.5601, 0.2087, 0.7684], ["O", 0.8631, 0.1742, 0.6564], ["O", 0.6407, 0.9759, 0.7005], ["O", 0.3419, 0.3554, 0.9222], ["O", 0.0329, 0.3556, 0.8659], ["O", 0.7692, 0.8611, 0.9151], ["Al", 0.8365, 0.6176, 0.7387], ["O", 0.7032, 0.6727, 0.7476], ["O", 0.0272, 0.1214, 0.9154], ["Al", 0.7294, 0.9277, 0.8292], ["O", 0.1746, 0.7163, 0.8681], ["Al", 0.5274, 0.1955, 0.8757], ["Al", 0.129, 0.3307, 0.7755], ["O", 0.6787, 0.5222, 0.9143], ["Nb", 0.8539, 0.2569, 0.8395], ["Al", 0.517, 0.8311, 0.6748], ["Al", 0.1527, 0.7807, 0.7875], ["O", 0.9921, 0.7239, 0.7144], ["O", 0.0199, 0.3824, 0.7544], ["Al", 0.7875, 0.4875, 0.7978], ["O", 0.8846, 0.4217, 0.819], ["O", 0.6762, 0.542, 0.8203], ["Al", 0.0097, 0.3425, 0.6811], ["Al", 0.8441, 0.5442, 0.9411], ["O", 0.8168, 0.8443, 0.6981], ["O", 0.496, 0.0175, 0.9632], ["O", 0.1863, 0.7158, 0.7503], ["O", 0.2538, 0.7164, 0.8079], ["O", 0.3224, 0.166, 0.8104], ["O", 0.2789, 0.5213, 0.7712], ["Al", 0.4802, 0.3458, 0.8186], ["O", 0.4557, 0.0125, 0.7709], ["O", 0.3555, 0.682, 0.6555], ["O", 0.6828, 0.3551, 0.6558], ["O", 0.1738, 0.9411, 0.7646], ["Al", 0.171, 0.6908, 0.9384], ["O", 0.1692, 0.3673, 0.657], ["Al", 0.6035, 0.7989, 0.8937], ["O", 0.1621, 0.856, 0.6577], ["Al", 0.3366, 0.5259, 0.6774], ["Al", 0.0427, 0.0733, 0.7278], ["O", 0.1596, 0.2003, 0.7573], ["O", 0.3718, 0.0357, 0.8608], ["O", 0.8522, 0.0236, 0.8591], ["Al", 0.1804, 0.204, 0.9408], ["O", 0.9411, 0.6902, 0.7817], ["O", 0.6855, 0.1764, 0.7459], ["O", 0.3678, 0.4285, 0.8173], ["Al", 0.8241, 0.4881, 0.6774], ["O", 0.6474, 0.7096, 0.8648], ["O", 0.3533, 0.9315, 0.7108], ["O", 0.0641, 0.2901, 0.8119], ["O", 0.5049, 0.6583, 0.92], ["O", 1.0, 0.6592, 0.9173], ["O", 0.5142, 0.8767, 0.8771], ["O", 0.6124, 0.3103, 0.801], ["O", 0.9917, 0.5316, 0.9627], ["O", 0.1269, 0.9881, 0.707], ["O", 0.5225, 0.3479, 0.8597], ["O", 0.6732, 0.8701, 0.6532], ["Al", 0.8659, 0.0094, 0.9417], ["O", 0.8702, 0.6704, 0.6564], ["Al", 0.976, 0.8738, 0.7902], ["Nb", 0.5382, 0.9724, 0.7377], ["O", 0.8357, 0.1396, 0.9611], ["Al", 0.3309, 0.9972, 0.6741], ["Al", 0.1924, 0.3409, 0.8412], ["O", 0.17, 0.1781, 0.8569], ["Al", 0.1534, 0.5408, 0.8764], ["O", 0.077, 0.9289, 0.8755], ["Al", 0.662, 0.6694, 0.7066], ["Al", 0.7429, 0.8343, 0.7654], ["Al", 0.2792, 0.1378, 0.7709], ["Al", 0.0369, 0.7513, 0.8824], ["O", 0.9718, 0.9785, 0.6557], ["O", 0.8155, 0.6718, 0.9629], ["O", 0.5982, 0.8616, 0.7577], ["Al", 0.3304, 0.5216, 0.9353], ["O", 0.5184, 0.515, 0.9632], ["O", 0.987, 0.4857, 0.6558], ["O", 0.8833, 0.3848, 0.7025], ["O", 0.2035, 0.5593, 0.9143], ["O", 0.2819, 0.5407, 0.851], ["O", 0.2972, 0.8736, 0.9157], ["Nb", 0.6833, 0.56, 0.8633], ["Al", 0.8283, 0.009, 0.6796], ["Al", 0.0091, 0.0534, 0.8783], ["O", 0.5435, 0.7789, 0.8174], ["O", 0.7272, 0.5418, 0.7043], ["Al", 0.9786, 0.8391, 0.6816], ["O", 0.9649, 0.1533, 0.7049], ["O", 0.7042, 0.2311, 0.866], ["Al", 0.3509, 0.872, 0.878], ["O", 0.109, 0.8916, 0.8174], ["O", 0.3486, 0.1523, 0.6572], ["O", 0.7955, 0.4519, 0.7577], ["O", 0.481, 0.1923, 0.9149], ["O", 0.4353, 0.2393, 0.751], ["Al", 0.5162, 0.3666, 0.9331], ["Nb", 0.3643, 0.6268, 0.8114], ["Al", 0.2186, 0.0427, 0.8425], ["O", 0.1871, 0.8361, 0.9643], ["O", 0.3085, 0.6494, 0.9631], ["O", 0.4984, 0.6753, 0.6993], ["Al", 0.3731, 0.0284, 0.9397]]}, "structure_after_r2scan": {"lattice_angstrom": [[9.228, 5.328, 0.0], [-9.228, 5.328, 0.0], [0.0, 0.0, 44.273]], "sites_fractional": [["Si", 0.9975, 0.496, 0.6186], ["Si", 0.1633, 0.8332, 0.6193], ["Si", 0.9967, 0.996, 0.619], ["Si", 0.1664, 0.3355, 0.6191], ["Si", 0.3342, 0.6665, 0.6175], ["Si", 0.3364, 0.1642, 0.6211], ["Si", 0.4942, 0.4954, 0.6208], ["Si", 0.6693, 0.8363, 0.6165], ["Si", 0.4957, 0.9942, 0.6183], ["Si", 0.667, 0.3333, 0.6196], ["Si", 0.8378, 0.6641, 0.619], ["Si", 0.837, 0.1664, 0.6191], ["C", 0.1656, 0.6664, 0.606], ["C", 0.3316, 0.9974, 0.6046], ["C", 0.1673, 0.1661, 0.6072], ["C", 0.3322, 0.4994, 0.6042], ["C", 0.4998, 0.8317, 0.6035], ["C", 0.499, 0.332, 0.6058], ["C", 0.667, 0.6644, 0.6068], ["C", 0.8354, 0.0012, 0.6036], ["C", 0.6657, 0.1633, 0.6064], ["C", 0.8335, 0.4984, 0.604], ["C", 0.9996, 0.8325, 0.6043], ["C", 0.0, 0.3323, 0.6042], ["Si", 0.1662, 0.6667, 0.5625], ["Si", 0.3328, 0.9996, 0.5622], ["Si", 0.167, 0.1666, 0.5631], ["Si", 0.3331, 0.4995, 0.562], ["Si", 0.4997, 0.8331, 0.5614], ["Si", 0.4995, 0.333, 0.5629], ["Si", 0.6666, 0.6654, 0.5628], ["Si", 0.8341, 0.0007, 0.5616], ["Si", 0.6664, 0.1659, 0.5628], ["Si", 0.8332, 0.4997, 0.562], ["Si", 0.0, 0.8331, 0.562], ["Si", 0.9998, 0.3329, 0.562], ["C", 0.1667, 0.5, 0.548], ["C", 0.3333, 0.8333, 0.548], ["C", 0.1667, 1.0, 0.548], ["C", 0.3333, 0.3333, 0.548], ["C", 0.5, 0.6667, 0.548], ["C", 0.5, 0.1667, 0.548], ["C", 0.6667, 0.5, 0.548], ["C", 0.8333, 0.8333, 0.548], ["C", 0.6667, 1.0, 0.548], ["C", 0.8333, 0.3333, 0.548], ["C", 0.0, 0.6667, 0.548], ["C", 0.0, 0.1667, 0.548], ["Si", 0.1667, 0.5, 0.5052], ["Si", 0.3333, 0.8333, 0.5052], ["Si", 0.1667, 1.0, 0.5052], ["Si", 0.3333, 0.3333, 0.5052], ["Si", 0.5, 0.6667, 0.5052], ["Si", 0.5, 0.1667, 0.5052], ["Si", 0.6667, 0.5, 0.5052], ["Si", 0.8333, 0.8333, 0.5052], ["Si", 0.6667, 1.0, 0.5052], ["Si", 0.8333, 0.3333, 0.5052], ["Si", 0.0, 0.6667, 0.5052], ["Si", 0.0, 0.1667, 0.5052], ["C", 0.1667, 0.6667, 0.491], ["C", 0.3333, 0.0, 0.491], ["C", 0.1667, 0.1667, 0.491], ["C", 0.3333, 0.5, 0.491], ["C", 0.5, 0.8333, 0.491], ["C", 0.5, 0.3333, 0.491], ["C", 0.6667, 0.6667, 0.491], ["C", 0.8333, 0.0, 0.491], ["C", 0.6667, 0.1667, 0.491], ["C", 0.8333, 0.5, 0.491], ["C", 0.0, 0.8333, 0.491], ["C", 0.0, 0.3333, 0.491], ["Si", 0.1667, 0.6667, 0.4484], ["Si", 0.3333, 0.0, 0.4484], ["Si", 0.1667, 0.1667, 0.4484], ["Si", 0.3333, 0.5, 0.4484], ["Si", 0.5, 0.8333, 0.4484], ["Si", 0.5, 0.3333, 0.4484], ["Si", 0.6667, 0.6667, 0.4484], ["Si", 0.8333, 0.0, 0.4484], ["Si", 0.6667, 0.1667, 0.4484], ["Si", 0.8333, 0.5, 0.4484], ["Si", 0.0, 0.8333, 0.4484], ["Si", 0.0, 0.3333, 0.4484], ["C", 1.0, 0.5, 0.4343], ["C", 0.1667, 0.8333, 0.4343], ["C", 0.0, 0.0, 0.4343], ["C", 0.1667, 0.3333, 0.4343], ["C", 0.3333, 0.6667, 0.4343], ["C", 0.3333, 0.1667, 0.4343], ["C", 0.5, 0.5, 0.4343], ["C", 0.6667, 0.8333, 0.4343], ["C", 0.5, 1.0, 0.4343], ["C", 0.6667, 0.3333, 0.4343], ["C", 0.8333, 0.6667, 0.4343], ["C", 0.8333, 0.1667, 0.4343], ["Si", 1.0, 0.5, 0.3915], ["Si", 0.1667, 0.8333, 0.3915], ["Si", 0.0, 0.0, 0.3915], ["Si", 0.1667, 0.3333, 0.3915], ["Si", 0.3333, 0.6667, 0.3915], ["Si", 0.3333, 0.1667, 0.3915], ["Si", 0.5, 0.5, 0.3915], ["Si", 0.6667, 0.8333, 0.3915], ["Si", 0.5, 1.0, 0.3915], ["Si", 0.6667, 0.3333, 0.3915], ["Si", 0.8333, 0.6667, 0.3915], ["Si", 0.8333, 0.1667, 0.3915], ["C", 0.1667, 0.6667, 0.3773], ["C", 0.3333, 0.0, 0.3773], ["C", 0.1667, 0.1667, 0.3773], ["C", 0.3333, 0.5, 0.3773], ["C", 0.5, 0.8333, 0.3773], ["C", 0.5, 0.3333, 0.3773], ["C", 0.6667, 0.6667, 0.3773], ["C", 0.8333, 0.0, 0.3773], ["C", 0.6667, 0.1667, 0.3773], ["C", 0.8333, 0.5, 0.3773], ["C", 0.0, 0.8333, 0.3773], ["C", 0.0, 0.3333, 0.3773], ["H", 0.1667, 0.6667, 0.3531], ["H", 0.3333, 0.0, 0.3531], ["H", 0.1667, 0.1667, 0.3531], ["H", 0.3333, 0.5, 0.3531], ["H", 0.5, 0.8333, 0.3531], ["H", 0.5, 0.3333, 0.3531], ["H", 0.6667, 0.6667, 0.3531], ["H", 0.8333, 0.0, 0.3531], ["H", 0.6667, 0.1667, 0.3531], ["H", 0.8333, 0.5, 0.3531], ["H", 0.0, 0.8333, 0.3531], ["H", 0.0, 0.3333, 0.3531], ["Si", 0.9975, 0.5032, 0.9997], ["Si", 0.1693, 0.8335, 0.0003], ["Si", 0.0019, 0.003, 0.0015], ["Si", 0.1683, 0.3366, 0.0003], ["Si", 0.3297, 0.6648, 0.9999], ["Si", 0.3284, 0.1617, 0.0002], ["Si", 0.501, 0.5013, 0.0009], ["Si", 0.6699, 0.8363, 0.0026], ["Si", 0.5005, 0.0022, 0.9993], ["Si", 0.6666, 0.3359, 0.998], ["Si", 0.8297, 0.6683, 0.0002], ["Si", 0.8335, 0.162, 0.9973], ["C", 0.1652, 0.6661, 0.0146], ["C", 0.3332, 0.0004, 0.0147], ["C", 0.1679, 0.1694, 0.0147], ["C", 0.3346, 0.5014, 0.0144], ["C", 0.4989, 0.8336, 0.0134], ["C", 0.4977, 0.3309, 0.0128], ["C", 0.6657, 0.6665, 0.0155], ["C", 0.8356, 0.0022, 0.0156], ["C", 0.6695, 0.1696, 0.0122], ["C", 0.8305, 0.5011, 0.0137], ["C", 0.0001, 0.8332, 0.0133], ["C", 0.9987, 0.3344, 0.0122], ["Si", 0.1664, 0.6664, 0.0569], ["Si", 0.3333, 0.0002, 0.057], ["Si", 0.1671, 0.1673, 0.0571], ["Si", 0.3336, 0.5004, 0.057], ["Si", 0.4993, 0.8332, 0.0565], ["Si", 0.4995, 0.3322, 0.0564], ["Si", 0.6665, 0.6663, 0.0575], ["Si", 0.8339, 0.001, 0.0573], ["Si", 0.6677, 0.1676, 0.0558], ["Si", 0.8326, 0.4998, 0.0566], ["Si", 0.9998, 0.8328, 0.0566], ["Si", 0.9992, 0.3331, 0.056], ["C", 0.1667, 0.5, 0.071], ["C", 0.3333, 0.8333, 0.071], ["C", 0.1667, 1.0, 0.071], ["C", 0.3333, 0.3333, 0.071], ["C", 0.5, 0.6667, 0.071], ["C", 0.5, 0.1667, 0.071], ["C", 0.6667, 0.5, 0.071], ["C", 0.8333, 0.8333, 0.071], ["C", 0.6667, 1.0, 0.071], ["C", 0.8333, 0.3333, 0.071], ["C", 0.0, 0.6667, 0.071], ["C", 0.0, 0.1667, 0.071], ["Si", 0.1667, 0.5, 0.1137], ["Si", 0.3333, 0.8333, 0.1137], ["Si", 0.1667, 1.0, 0.1137], ["Si", 0.3333, 0.3333, 0.1137], ["Si", 0.5, 0.6667, 0.1137], ["Si", 0.5, 0.1667, 0.1137], ["Si", 0.6667, 0.5, 0.1137], ["Si", 0.8333, 0.8333, 0.1137], ["Si", 0.6667, 1.0, 0.1137], ["Si", 0.8333, 0.3333, 0.1137], ["Si", 0.0, 0.6667, 0.1137], ["Si", 0.0, 0.1667, 0.1137], ["C", 0.1667, 0.6667, 0.128], ["C", 0.3333, 0.0, 0.128], ["C", 0.1667, 0.1667, 0.128], ["C", 0.3333, 0.5, 0.128], ["C", 0.5, 0.8333, 0.128], ["C", 0.5, 0.3333, 0.128], ["C", 0.6667, 0.6667, 0.128], ["C", 0.8333, 0.0, 0.128], ["C", 0.6667, 0.1667, 0.128], ["C", 0.8333, 0.5, 0.128], ["C", 0.0, 0.8333, 0.128], ["C", 0.0, 0.3333, 0.128], ["Si", 0.1667, 0.6667, 0.1706], ["Si", 0.3333, 0.0, 0.1706], ["Si", 0.1667, 0.1667, 0.1706], ["Si", 0.3333, 0.5, 0.1706], ["Si", 0.5, 0.8333, 0.1706], ["Si", 0.5, 0.3333, 0.1706], ["Si", 0.6667, 0.6667, 0.1706], ["Si", 0.8333, 0.0, 0.1706], ["Si", 0.6667, 0.1667, 0.1706], ["Si", 0.8333, 0.5, 0.1706], ["Si", 0.0, 0.8333, 0.1706], ["Si", 0.0, 0.3333, 0.1706], ["C", 1.0, 0.5, 0.1847], ["C", 0.1667, 0.8333, 0.1847], ["C", 0.0, 0.0, 0.1847], ["C", 0.1667, 0.3333, 0.1847], ["C", 0.3333, 0.6667, 0.1847], ["C", 0.3333, 0.1667, 0.1847], ["C", 0.5, 0.5, 0.1847], ["C", 0.6667, 0.8333, 0.1847], ["C", 0.5, 1.0, 0.1847], ["C", 0.6667, 0.3333, 0.1847], ["C", 0.8333, 0.6667, 0.1847], ["C", 0.8333, 0.1667, 0.1847], ["Si", 1.0, 0.5, 0.2275], ["Si", 0.1667, 0.8333, 0.2275], ["Si", 0.0, 0.0, 0.2275], ["Si", 0.1667, 0.3333, 0.2275], ["Si", 0.3333, 0.6667, 0.2275], ["Si", 0.3333, 0.1667, 0.2275], ["Si", 0.5, 0.5, 0.2275], ["Si", 0.6667, 0.8333, 0.2275], ["Si", 0.5, 1.0, 0.2275], ["Si", 0.6667, 0.3333, 0.2275], ["Si", 0.8333, 0.6667, 0.2275], ["Si", 0.8333, 0.1667, 0.2275], ["C", 0.1667, 0.6667, 0.2417], ["C", 0.3333, 0.0, 0.2417], ["C", 0.1667, 0.1667, 0.2417], ["C", 0.3333, 0.5, 0.2417], ["C", 0.5, 0.8333, 0.2417], ["C", 0.5, 0.3333, 0.2417], ["C", 0.6667, 0.6667, 0.2417], ["C", 0.8333, 0.0, 0.2417], ["C", 0.6667, 0.1667, 0.2417], ["C", 0.8333, 0.5, 0.2417], ["C", 0.0, 0.8333, 0.2417], ["C", 0.0, 0.3333, 0.2417], ["H", 0.1667, 0.6667, 0.2659], ["H", 0.3333, 0.0, 0.2659], ["H", 0.1667, 0.1667, 0.2659], ["H", 0.3333, 0.5, 0.2659], ["H", 0.5, 0.8333, 0.2659], ["H", 0.5, 0.3333, 0.2659], ["H", 0.6667, 0.6667, 0.2659], ["H", 0.8333, 0.0, 0.2659], ["H", 0.6667, 0.1667, 0.2659], ["H", 0.8333, 0.5, 0.2659], ["H", 0.0, 0.8333, 0.2659], ["H", 0.0, 0.3333, 0.2659], ["Al", 0.8422, 0.3169, 0.7388], ["Al", 0.1608, 0.8376, 0.7279], ["O", 0.8692, 0.6045, 0.8634], ["O", 0.7995, 0.8323, 0.8036], ["O", 0.4652, 0.4883, 0.657], ["O", 0.0151, 0.022, 0.9646], ["O", 0.3111, 0.144, 0.9615], ["O", 0.4654, 0.9591, 0.6557], ["O", 0.1861, 0.3406, 0.9631], ["O", 0.7425, 0.0724, 0.8156], ["O", 0.67, 0.3639, 0.9603], ["Al", 0.6583, 0.6858, 0.9431], ["O", 0.9221, 0.9256, 0.7564], ["Al", 0.1714, 0.5311, 0.7409], ["O", 0.1887, 0.4777, 0.7044], ["O", 0.6957, 0.8389, 0.9665], ["Al", 0.5517, 0.1874, 0.7671], ["O", 0.8647, 0.1679, 0.6562], ["O", 0.6373, 0.9663, 0.7007], ["O", 0.3393, 0.3423, 0.9221], ["O", 0.0194, 0.3335, 0.866], ["O", 0.7655, 0.8493, 0.9158], ["Al", 0.8275, 0.5963, 0.7375], ["O", 0.6961, 0.6534, 0.7468], ["O", 0.0234, 0.1085, 0.9149], ["Al", 0.7209, 0.9032, 0.829], ["O", 0.1676, 0.6931, 0.8681], ["Al", 0.5154, 0.171, 0.8761], ["Al", 0.1207, 0.3102, 0.7754], ["O", 0.6722, 0.491, 0.9125], ["Nb", 0.8431, 0.2376, 0.8396], ["Al", 0.5133, 0.8232, 0.6743], ["Al", 0.1433, 0.7576, 0.7878], ["O", 0.9849, 0.705, 0.7138], ["O", 0.0124, 0.3623, 0.7539], ["Al", 0.7778, 0.4668, 0.7969], ["O", 0.8725, 0.3987, 0.8181], ["O", 0.667, 0.519, 0.8204], ["Al", 0.0076, 0.3359, 0.68], ["Al", 0.835, 0.5295, 0.9406], ["O", 0.812, 0.8303, 0.6976], ["O", 0.4925, 0.009, 0.9633], ["O", 0.1788, 0.6956, 0.7503], ["O", 0.2448, 0.6928, 0.8078], ["O", 0.3139, 0.1414, 0.8103], ["O", 0.271, 0.5003, 0.771], ["Al", 0.4711, 0.3226, 0.8185], ["O", 0.4521, 0.9922, 0.7707], ["O", 0.3532, 0.6746, 0.6551], ["O", 0.6816, 0.3464, 0.6554], ["O", 0.1645, 0.9177, 0.7647], ["Al", 0.1645, 0.6731, 0.9386], ["O", 0.1675, 0.3622, 0.6563], ["Al", 0.6031, 0.7839, 0.893], ["O", 0.1581, 0.8487, 0.6572], ["Al", 0.3336, 0.5177, 0.6769], ["Al", 0.0346, 0.0542, 0.7279], ["O", 0.1513, 0.1791, 0.7576], ["O", 0.3619, 0.0111, 0.8607], ["O", 0.8386, 0.9884, 0.8599], ["Al", 0.1756, 0.1926, 0.9409], ["O", 0.9317, 0.6664, 0.7817], ["O", 0.6772, 0.1553, 0.745], ["O", 0.3567, 0.4031, 0.8167], ["Al", 0.8229, 0.4788, 0.6768], ["O", 0.6403, 0.6836, 0.8656], ["O", 0.344, 0.9116, 0.7102], ["O", 0.0551, 0.2709, 0.8117], ["O", 0.5016, 0.6482, 0.9201], ["O", 0.9926, 0.642, 0.9171], ["O", 0.5095, 0.8564, 0.8758], ["O", 0.6023, 0.2906, 0.7995], ["O", 0.99, 0.5265, 0.9628], ["O", 0.1201, 0.97, 0.7072], ["O", 0.512, 0.3226, 0.8592], ["O", 0.6711, 0.8657, 0.6531], ["Al", 0.8623, 0.0025, 0.9419], ["O", 0.8682, 0.6624, 0.656], ["Al", 0.967, 0.8501, 0.7901], ["Nb", 0.5276, 0.948, 0.7371], ["O", 0.8358, 0.1354, 0.9612], ["Al", 0.3258, 0.9875, 0.674], ["Al", 0.182, 0.3165, 0.8408], ["O", 0.1565, 0.152, 0.8561], ["Al", 0.1447, 0.5168, 0.8769], ["O", 0.0697, 0.9067, 0.876], ["Al", 0.6564, 0.6553, 0.7057], ["Al", 0.7354, 0.8134, 0.765], ["Al", 0.2698, 0.1145, 0.7708], ["Al", 0.0297, 0.729, 0.8818], ["O", 0.9682, 0.9694, 0.6556], ["O", 0.8077, 0.6606, 0.9621], ["O", 0.5905, 0.8397, 0.7572], ["Al", 0.3287, 0.5085, 0.9361], ["O", 0.5131, 0.5121, 0.9634], ["O", 0.9844, 0.479, 0.6555], ["O", 0.8809, 0.3734, 0.7021], ["O", 0.1964, 0.539, 0.9147], ["O", 0.2716, 0.5147, 0.8512], ["O", 0.2922, 0.8497, 0.9155], ["Nb", 0.6765, 0.534, 0.8636], ["Al", 0.8273, 0.9987, 0.6791], ["Al", 0.9991, 0.0285, 0.8787], ["O", 0.5349, 0.7536, 0.817], ["O", 0.7204, 0.5272, 0.7031], ["Al", 0.9751, 0.8272, 0.6809], ["O", 0.9598, 0.1366, 0.7053], ["O", 0.6937, 0.2104, 0.8661], ["Al", 0.3445, 0.8487, 0.8779], ["O", 0.0989, 0.8677, 0.8177], ["O", 0.3458, 0.1441, 0.6573], ["O", 0.7862, 0.4307, 0.7566], ["O", 0.4674, 0.1673, 0.915], ["O", 0.4222, 0.2106, 0.7497], ["Al", 0.5087, 0.3431, 0.9325], ["Nb", 0.3544, 0.6023, 0.8115], ["Al", 0.2089, 0.0189, 0.8425], ["O", 0.1897, 0.8356, 0.9635], ["O", 0.3037, 0.6411, 0.963], ["O", 0.4948, 0.6669, 0.6989], ["Al", 0.3556, 0.0002, 0.941]]}, "definitions": "The barrier for holes is the channel's valence edge less the insulator's, and that for electrons is the insulator's conduction edge less the channel's. By our own rule, the glass's valence edge passes over one filled level for every 20 anions, which in oxides usually puts it 0.2 to 0.7 eV under the highest, and with nitrogen can put it further. Its conduction edge passes over up to as many empty levels that are spread over fewer than ten atoms.", "run_times": ["r²SCAN and HSE06 on the channel's crystal (8 atoms): 8 s on 16 vCPUs (Intel Xeon).", "melt, quench and vibrations of the glass with PET-MAD, 6 runs (120 atoms): 2,654 to 5,078 s each on 4 vCPUs (AMD EPYC).", "r²SCAN relaxation of the glass in the DFT code, 6 runs (120 atoms): 116 to 517 s each on 16 vCPUs (AMD EPYC, Intel Xeon).", "levels of the glass in the DFT code, once with HSE06 and twice with dielectric-dependent PBE0, 6 runs (120 atoms): 138 to 268 s each on 16 vCPUs (AMD EPYC).", "melt and quench of the insulator on the channel with PET-MAD, 10 runs (289 atoms): 871 to 1,598 s each on 16 vCPUs (AMD EPYC, Intel Xeon).", "r²SCAN relaxation of the stack in the DFT code, 10 runs (385 atoms): 199 to 617 s each on 16 vCPUs (AMD EPYC, Intel Xeon)."]}